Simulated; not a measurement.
{"formula": "LiCa7Ge3H3", "space_group": "Pnma", "property": "point defect", "of": {"defect": "H vacancy", "site": ["H", "4c", 0.2479, 0.25, 0.0408]}, "method": {"name": "HSE06 supercell at one k-point, with the atoms held where r²SCAN left them after a search in PBEsol, and corrected for its size", "program": "VASP 6.6.1, with our DFT code for the band gap and the permittivities, and pydefect 0.10.1 for the correction", "known_error": "Seven anion vacancies' levels were 0.5 eV from measured ones on average."}, "notes": ["Charges from +1 to −1 were calculated, in a supercell of 112 atoms whose images lie 13.1 Å apart. There, at one mean-value k-point, away from Γ, VASP relaxed nine defect structures with PBEsol, and then, with r²SCAN, the best at each charge that the defect held. A relaxation stops, often at its first step in the second functional, once it is predicted to gain under 4 meV more in the first or 8 meV in the second, and that gain is counted. One that runs out of steps may have up to 50 meV left. The size correction (after Kumagai and Oba) uses a static permittivity of 21 to 31 by axis. Of three sites it is on the one that is lowest at a charge of +1, by 0.17 and 0.36 eV in PBEsol. Its other charges were started only there, and on another site its levels may differ."], "caution": "Some of these results are doubtful; see the notes after them.", "values": {"host_band_gap_eV": 1.24, "stable_charges": [1, 0, -1], "transition_levels": [{"charges": "+1/0", "above_valence_band_eV": 0.54, "below_conduction_band_eV": 0.7}, {"charges": "0/-1", "above_valence_band_eV": 1.16, "below_conduction_band_eV": 0.08}]}, "structure": {"cell": {"a": 9.822, "b": 13.714, "c": 8.727}, "sites": [["Li", "4c", 0.135, 0.25, 0.2443], ["Ca", "4c", 0.3838, 0.25, 0.8047], ["Ca", "8d", 0.0892, 0.1101, 0.945], ["Ca", "8d", 0.1135, 0.6105, 0.6698], ["Ca", "8d", 0.1847, 0.119, 0.5457], ["Ge", "4c", 0.3929, 0.25, 0.4235], ["Ge", "8d", 0.1317, 0.5251, 0.2875], ["H", "4c", 0.0234, 0.25, 0.4597], ["H", "4c", 0.1334, 0.25, 0.748], ["H", "4c", 0.2479, 0.25, 0.0408]], "relaxed_in": "r²SCAN", "starting_structure": "a calculated one from the Materials Project"}, "ground_state": {"method": "r²SCAN", "program": "our DFT code", "energy_above_hull_meV_per_atom": 0, "magnetic_order": "none"}, "notes_on_the_results": {"notes": ["VASP then ran HSE06 on three of the defect's structures and on the perfect cell, with the atoms held. Those are the states that were stable in r²SCAN or might become so, and the hybrid hasn't tested any other charge. The valence-band top is the perfect cell's highest level, moved by r²SCAN's step from its k-point to the true top, and the gap of 1.2 eV is HSE06's by our DFT code.", "As the Fermi level rises through the gap, the defect's charge goes from +1 to 0, then −1. (+1/0) lies 0.54 eV above the valence-band top and 0.70 eV below the conduction-band bottom. (0/−1) lies 1.16 eV above the valence-band top and 0.08 eV below the conduction-band bottom.", "Counting from the valence-band top, the study from r²SCAN's energies, in the same gap, has (+1/0) at 0.46 eV; (0/−1) at 1.19 eV.", "At a charge of +1, its nearest Li (at first 2.09 Å away) moves about 0.15 Å outwards, and its nearest Ca (at first 2.46 Å away) moves about 0.1 Å outwards. At a charge of 0, with one unpaired electron and 71% of the atoms' spin on five Ca and two Ge, its nearest Li (at first 2.09 Å away) moves about 0.05 Å outwards, and its nearest Ca (at first 2.46 Å away) moves about 0.05 Å outwards. At a charge of −1, its nearest Li (at first 2.09 Å away) moves about 0.05 Å inwards, and its nearest Ca (at first 2.46 Å away) moves about 0.05 Å inwards.", "Not every starting structure settled in the search for a distortion that traps an electron at a charge of +1, so a lower state at a charge of 0 may have been missed.", "The level (0/−1) lies so near the conduction-band bottom that the charge −1 may not be stable.", "The remaining notes are on the crystal's structure and ground state.", "At its size, the gap in r²SCAN is typically 20 to 40% too narrow, by our tests, and can be under half the real one."]}, "run_times": {"this_property": ["Our DFT code, r²SCAN single point (56 atoms, 8 k-points): 48 s on 4 vCPUs (Intel Xeon).", "Our DFT code, HSE06 single point with band energies (56 atoms, 4 k-points, bands at 1 k-point): 3.8 min on 32 vCPUs (Intel Xeon).", "Our DFT code, r²SCAN single point with band energies (56 atoms, 24 k-points, bands at 4 k-points): 18 s on 16 vCPUs (AMD EPYC).", "Our DFT code, r²SCAN DFPT Γ-point phonons, permittivity and Born charges with their ground state (56 atoms, 24 k-points, further k-points of its own for the field's response): 9.5 min on 16 vCPUs (AMD EPYC).", "pydefect, finite-size charge corrections, 10 runs: 2 to 3 s each on 4 vCPUs (AMD EPYC), summing to 24 s.", "Its runs, timed or not, include those on the perfect crystal, and the semilocal search for the defect's structures."]}}